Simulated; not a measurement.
{"formula": "Cr2CAs", "space_group": "R-3m", "property": "magnetic ground state among collinear orders", "method": {"name": "r²SCAN", "program": "dft", "known_error": "On metals of V to Ni other than oxides and halides in our tests, it told rightly whether a magnet has a net moment or is an antiferromagnet in 82 of 96, made strong magnets' net moments 14% too large on average, and gave moments to 13 of 22 that have no magnetic order. Its competing phases and elements may have used any of our builds. Put on one zero, their energies agreed within 0.13 meV per atom in nine of ten, but about one magnetic run in fifty ended in another state."}, "notes": ["The moments are spins alone, and a site's is that within a sphere whose radius is about 0.4 of its atom's shortest bond.", "r²SCAN puts the magnetic metals Cr, Fe and Co too low in energy beside many of their compounds, so one that has been made can seem unstable, most of all where that element is among its competing phases.", "Plain r²SCAN's moments in the antiferromagnetic metals that we tested were about right where the measured ones are large, but 1 to 2 μB too high where those are about 2 μB or less. Plain r²SCAN also gives moments, small or large, to many metals that have no magnetic order."], "caution": "Some of these results are doubtful; see the notes after them.", "values": {"magnetic_order": "antiferromagnetic", "kind_of_order_is_decided_in_this_method": true, "net_moment_μB_per_formula_unit": 0.0, "site_moments_μB": {"Cr": [2.06, -2.06], "As": [0.14, -0.14]}, "list_of_orders": [{"order": "the ground state's order (spins opposed in all of the Cr–Cr pairs at 2.70 Å, all at 4.12 Å and none at 4.14 Å)", "energy_meV_per_magnetic_atom": -159}, {"order": "spins opposed in all of the Cr–Cr pairs at 2.70 Å, all at 4.12 Å and all at 4.14 Å", "energy_meV_per_magnetic_atom": -101}, {"order": "parallel spins", "energy_meV_per_magnetic_atom": 0}, {"order": "spins opposed in none of the Cr–Cr pairs at 2.70 Å, none at 4.12 Å and all at 4.14 Å", "energy_meV_per_magnetic_atom": 27}]}, "structure": {"cell": {"a": 3.115, "c": 17.227}, "sites": [["Cr", "6c", 0, 0, 0.275], ["C", "3a", 0, 0, 0], ["As", "3b", 0, 0, 0.5]], "relaxed_in": "r²SCAN", "starting_structure": "a calculated one from the Alexandria database"}, "ground_state": {"method": "r²SCAN", "program": "dft", "energy_above_hull_meV_per_atom": 112}, "notes_on_the_results": {"notes": ["By their coarse meshes of k-points, the list's energies can be several meV off.", "Another structure of this formula, one built by analogy with a form of V₂CAs, in space group P6_3/mmc, lies 41 meV per atom below the crystal.", "Spins are opposed in all of the Cr–Cr pairs at 2.70 Å and in none at 3.11 Å. The spins form (001) layers 2.0 to 3.7 Å apart, two up and two down.", "This is the lowest state found from 21 collinear starts. The list's distances and energies, per Cr, are from rougher runs with fewer k-points, on one structure close to the final one. With the two compared states relaxed and with the full k-points, this state lies 125 meV per Cr below parallel spins. The list leaves out further states, from +33 up."]}}